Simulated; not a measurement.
{"formula": "KAu(SO4)2", "space_group": "P-1", "property": "orbital make-up of the electronic states", "method": {"name": "r²SCAN, with Löwdin's projections of the states", "program": "our DFT code", "known_error": "In our tests on 61 crystals, our DFT code and VASP agreed within 0.05 eV on a centre and 1 point on a share nine times in ten, but another choice of orbitals often changes a share by 10 to 60% of itself, and typically moves a centre by 0.1 eV, or by 0.3 for an early metal's d and 0.7 for a metal's p."}, "notes": ["Our DFT code projects the states on free atoms' orbitals, made orthogonal by Löwdin's method, and our own script averages over energy, so counts and shares are approximate.", "A shell's centre is the mean energy of the middle 80% of its filled states, over all its element's atoms, and its marks are the means around their 10% and 90% points. Its count includes its share of the bonds, so a formally empty shell has one too.", "What a shell has below the lowest energy that is counted, as in the 2s bands of N, O and F, is left out, so its count can be short.", "Energies are from the valence-band top, and states are counted down to −12 eV, or −17 for K 3p. A shell may have gaps between its marks, so its centre is a mean and needn't be a level. Weight in a distant band can pull a mark far out, and the centre too.", "The shares of the highest filled and the lowest empty state are means over any states that are degenerate with them. Those within 0.3 eV can differ, since a flatter band nearby can outweigh that state.", "The rest of the states lies in shells that aren't named, such as most elements' outer s, or in no orbital, as between the atoms. Most metals' empty p shells aren't projected on, so their neighbours' counts and shares take in part of that weight.", "These states are calculated without spin–orbit coupling, which would split Au 5d.", "The remaining notes are on the crystal's structure and ground state.", "In our tests on compounds of Rh, Ir, Pd, Pt or Au with oxygen or a halogen, the gap in r²SCAN was typically 30 to 50% narrower than HSE06's, which may itself be too wide."], "structure": {"cell": {"a": 4.231, "b": 4.965, "c": 8.906, "alpha": 71.91, "beta": 83.64, "gamma": 72.08}, "sites": [["K", "1a", 0, 0, 0], ["Au", "1b", 0, 0, 0.5], ["S", "2i", 0.4373, 0.3551, 0.2609], ["O", "2i", 0.2108, 0.3268, 0.4084], ["O", "2i", 0.247, 0.9098, 0.697], ["O", "2i", 0.3011, 0.3192, 0.1293], ["O", "2i", 0.5046, 0.6331, 0.2357]], "relaxed_in": "r²SCAN", "starting_structure": "a calculated one from the Alexandria database"}, "values": {"filled_shells": {"K 3p": {"electrons_per_atom": 6.0, "centre_eV": -10.91, "lower_mark_eV": -11.0, "upper_mark_eV": -10.8}, "Au 5d": {"electrons_per_atom": 8.9, "centre_eV": -3.47, "lower_mark_eV": -7.0, "upper_mark_eV": -1.4}, "S 3p": {"electrons_per_atom": 1.3, "centre_eV": -6.18, "lower_mark_eV": -8.6, "upper_mark_eV": -3.0}, "O 2p": {"electrons_per_atom": 4.8, "centre_eV": -3.12, "lower_mark_eV": -7.4, "upper_mark_eV": -0.6}}, "shares_within_0.3_eV_of_the_valence_band_top_percent": {"O 2p": 85, "Au 5d": 14, "the rest": 1}, "shares_within_0.3_eV_of_the_conduction_band_bottom_percent": {"O 2p": 51, "Au 5d": 40, "S 3p": 1, "the rest": 7}, "shares_of_the_highest_filled_state_percent": {"O 2p": 87, "Au 5d": 13, "the rest": 1}, "shares_of_the_lowest_empty_state_percent": {"O 2p": 50, "Au 5d": 40, "S 3p": 2, "the rest": 8}}, "ground_state": {"method": "r²SCAN", "program": "our DFT code", "energy_above_hull_meV_per_atom": 0, "magnetic_order": "none"}, "notes_on_the_results": {"notes": ["The highest energy at which K 3p holds most of the states is −10.83 eV, and the next band begins 0.50 eV above that."]}, "run_times": {"this_property": ["Our DFT code, r²SCAN single point with density of states (12 atoms, 108 k-points, 1,176-point k-mesh for the density of states): 40 s on 16 vCPUs (Intel Xeon)."]}}